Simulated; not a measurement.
{"formula": "La2PdAl3", "space_group": "P6_3/mmc", "property": "optical response and colour of a metal", "method": {"name": "r²SCAN", "program": "dft", "known_error": "In our tests on 21 metals, its reflectance near 633 nm missed the measured one by 4 percentage points in the median, but by 19 to 28 in copper, TiN and AuAl₂, and in an earlier test by 38 in VN."}, "notes": ["The spectrum is that of independent particles, without local fields or spin–orbit coupling. The free electrons' damping isn't calculated, but taken as 0.1 eV. The transitions between bands are smeared by 0.1 eV, and their lifetimes, which would smooth peaks and dips, are left out.", "A reflectance is a flat surface's at normal incidence, and the colour is that of its mirror reflection in daylight. They and ε are means over polarisations. The film is free-standing and has that mean ε, and the sunlight is AM1.5G. The sphere is far smaller than the wavelength, and a value for a range is a mean over photon energy. The dip is the lowest clear local minimum from 390 to 750 nm, and its place is only rough.", "r²SCAN misplaces the f levels of La, so the transitions from or to them are unreliable.", "The lowest plasmon is taken as the first energy at which ε₁ rises through zero with an ε₂ under 2, or under 5 if that zero is sharp. The strongest peak of energy loss can lie far higher. Over 8 eV ε₁ often grazes zero, so the plasmon can be many eV wide, and another zero could have counted. Its energy hasn't been tested against measurement."], "values": {"unscreened_plasma_energy_of_free_electrons_eV": 3.43, "least_unscreened_plasma_energy_over_polarisations_eV": 3.11, "polarisation_of_plasmon_and_onset": "along c", "lowest_plasmon_eV": 12.55, "interband_onset_eV": null, "reflectance_percent": {"450 nm": 59, "550 nm": 62, "633 nm": 59, "650 nm": 59}, "permittivity_at_633_nm": {"ε1": -2.4, "ε2": 26}, "dip_in_reflectance": {"wavelength_nm": 740, "reflectance_percent": 58}, "interband_ε2": {"0.5 eV": 67, "0.75 eV": 50, "1 eV": 39, "1.25 eV": 35, "1.5 eV": 27, "2 eV": 25, "3 eV": 12, "5 eV": 8.4}, "plasmonic_quality_−ε1/ε2_at_633_nm": 0.09, "colour_CIELAB": {"L*": 82, "a*": -1, "b*": 2, "C*": 2}, "sunlight_absorbed_by_an_opaque_piece_percent": 38, "daylight_through_a_10_nm_film_percent": 19, "width_of_hyperbolic_range_eV": 0.0, "absorption_of_a_small_sphere_in_water_um2_per_um3": {"400 to 700 nm": 15, "700 to 1350 nm": 4.7}, "mean_interband_ε2_from_800_to_2500_nm": 42}, "structure": {"cell": {"a": 5.824, "c": 8.788}, "sites": [["La", "4f", "1/3", "2/3", 0.0704], ["Pd", "2a", 0, 0, 0], ["Al", "6h", 0.8397, 0.6794, 0.25]], "relaxed_in": "r²SCAN", "starting_structure": "a calculated one from the Alexandria database"}, "ground_state": {"method": "r²SCAN", "program": "dft", "energy_above_hull_meV_per_atom": 15, "magnetic_order": "none"}, "notes_on_the_results": {"notes": ["The free electrons' plasma energy is 3.43 eV (3.1 across c and 4.0 along c). The plasmon is given for light polarised along c, where the crystal conducts best. That polarisation's ε₁ first rises through zero at 0.71 eV, but with an ε₂ of 56 that is too damped to count as a plasmon. The lowest zero that is sharp, or has little loss, is the plasmon at 12.55 eV.", "Up to 8 eV, the mean ε₂ of the transitions between bands has a local peak of 9.9 at 4.5 eV. For light polarised along c, the ε₂ of the transitions between bands is already over 1 at 0.3 eV, the lowest energy that is looked at, so no onset is given. A clear window, in which it stays under 1 just above the plasmon, is looked for only where the plasmon lies under 5 eV.", "The absorption of a small sphere of it in water has no strong, clear peak between 0.5 and 5 eV, but rises to 63 μm² per μm³ by 5 eV. The sphere's plasmon needs ε₁ near −3.5 and a small ε₂.", "From 1.57 eV to 1.84 eV, ε₁ is negative for one polarisation and positive for another, and that is the widest of several such stretches. But to count as hyperbolic it has to be larger in size than ε₂ in both, and no such range is 0.05 eV wide. Within that stretch it comes nearest at 1.79 eV, where ε is −2.2 + 26i across c and 2.9 + 30i along c."]}, "run_times": {"this_property": ["r²SCAN single point with independent-particle optics (12 atoms, 320 k-points, 182 bands, k·p interpolation between the k-points): 1.9 min on 4 vCPUs (AMD EPYC)."]}}